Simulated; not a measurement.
{"property": "how strain changes a point defect's energies", "host": "fcc Au", "formula": "Au", "defect": "In on a site of Au", "symbol": "In_Au", "method": "Plane-wave PAW DFT, in a supercell of 108 sites with 6×6×6 k-points, Methfessel–Paxton smearing of 0.2 eV and the defect's own symmetry, at 0 K and without vibrations, dispersion or spin–orbit coupling. It started on that site and was rattled and relaxed, and no other site was searched. PBEsol relaxed the atoms to 0.005 eV/Å without strain, and to 0.01 at each strain of the series. r²SCAN and RPBE each moved the atoms again, without strain. Each method has its own lattice and elastic constants, and its cutoff's middle is 390 eV in PBEsol, 450 eV in r²SCAN and 390 eV in RPBE. Each relaxed cell was searched for lower electronic states of that symmetry. A strained one starts from the unstrained structure and magnetic order, so another form may come lower under strain. Dipoles come from the stress less the perfect supercell's, averaged over the defect's own symmetry.", "known_error": "On about 4×4×4 k-points the main method (PBEsol, or RPBE in Fe, Co and Ni) missed 63 measured volumes of solutes and vacancies in elemental metals by just over 25% of their mean size on average, with every clear sign right, which narrowly fails a mark that was set beforehand. It was worst in iron and for both vacancies that were checked, whose contractions came out about twice the measured ones. No compound was checked. The series' departures from straight lines depend on the k-mesh, and are unsure.", "definitions": "Strain and stress are positive in tension. The conventional cell's a lies along x and its b in the plane of x and y, and tensors are listed as xx, yy, zz, yz, xz and xy. The elastic dipole is minus the formation energy's slope in the strain, with the atoms' chemical potentials fixed. The relaxation volume is that energy's slope in the pressure, where 1 Å³ is 6.24 meV/GPa. It's the crystal's change of volume at a fixed number of sites. An atom's listed neighbours are only its nearest, and may leave out bonds that are over about a tenth longer. Under biaxial strain the crystal is a film on the named plane with a free face, and under uniaxial stress a bar along the named direction with free sides, both by linear elasticity.", "notes": [], "host_crystal": {"space_group": "Fm-3m", "a_b_c_Å": {"PBEsol": [4.083, 4.083, 4.083], "r²SCAN": [4.124, 4.124, 4.124], "RPBE": [4.198, 4.198, 4.198]}, "volume_per_atom_Å3": {"PBEsol": 17.01, "r²SCAN": 17.54, "RPBE": 18.5}, "bulk_modulus_GPa": {"PBEsol": 175, "r²SCAN": 154, "RPBE": 121}, "elastic_constants_in_PBEsol_GPa": {"C11": 193, "C12": 166, "C44": 34}}, "structure_in_PBEsol": {"point_group_within_0.04_Å": "m-3m", "in_words": "One In has 12 Au at 2.90 Å, and lies on a site of Au, which in the perfect crystal has 12 neighbours at a mean 2.89 Å.", "nearest_atoms_Å": ["In 0.00 0.00 0.00", "Au 2.05 2.05 0.00", "Au 2.05 0.00 2.05", "Au 2.05 0.00 -2.05", "Au -2.05 2.05 0.00", "Au -2.05 -2.05 0.00", "Au 0.00 -2.05 -2.05", "Au -2.05 0.00 2.05", "Au 0.00 2.05 2.05", "Au 0.00 -2.05 2.05", "Au 2.05 -2.05 0.00", "Au -2.05 0.00 -2.05", "Au 0.00 2.05 -2.05"]}, "Bader_charges_and_volumes_in_PBEsol": "In +0.92 e and 14.5 Å³", "elastic_dipole_eV": {"PBEsol": [3.7, 3.7, 3.7, 0.0, 0.0, 0.0], "r²SCAN": [2.9, 2.9, 2.9, 0.0, 0.0, 0.0], "RPBE": [2.8, 2.8, 2.8, 0.0, 0.0, 0.0]}, "relaxation_volume_Å3": {"PBEsol": 3.4, "r²SCAN": 3.1, "RPBE": 3.7}, "slopes_of_the_formation_energy": {"meV_per_%_of_biaxial_strain": {"(1 1 1)": {"PBEsol": -23, "r²SCAN": -16, "RPBE": -16}}, "meV_per_%_of_strain_under_uniaxial_stress": {"[1 0 0]": {"PBEsol": -3, "r²SCAN": -2, "RPBE": -2}}}, "agreement_of_the_methods": "Each of the defect's volumes and slopes has 3 methods. Of the 2 that aren't close to zero, they agree on every sign, and their range is a median 25% of the largest size.", "series_in_PBEsol": {"hydrostatic_pressure": {"volume_change_%": [-1.5, 0.0, 1.5], "pressure_GPa": [2.75, 0.0, -2.5], "defect": {"change_in_formation_energy_meV": [56, 0, -55], "mean_distance_from_In_to_its_12_nearest_Au_Å": [2.885, 2.899, 2.914]}}, "biaxial_strain_on_(1 1 1)": {"strain_%": [-2.0, -1.0, 0.0, 1.0, 2.0], "stress_GPa": [-4.1, -1.83, 0.0, 1.45, 2.59], "volume_change_per_unit_strain": 0.62, "defect": {"change_in_formation_energy_meV": [17, 0, 0, -44, -72], "mean_distance_from_In_to_its_12_nearest_Au_Å": [2.887, 2.893, 2.899, 2.905, 2.913]}}, "uniaxial_stress_along_[1 0 0]": {"strain_%": [-1.0, 0.0, 1.0], "stress_GPa": [-0.35, 0.0, 0.42], "volume_change_per_unit_strain": 0.07, "defect": {"change_in_formation_energy_meV": [-2, 0, -6], "mean_distance_from_In_to_its_12_nearest_Au_Å": [2.899, 2.899, 2.9]}}}, "run_times": ["PBEsol relaxation, in the DFT code (108 atoms): 32 s on 32 vCPUs (AMD EPYC).", "PBEsol relaxation and search for lower states of the perfect supercell, in the DFT code (108 atoms): 96 s on 32 vCPUs (Intel Xeon).", "PBEsol relaxation and search for lower states, in the DFT code (108 atoms): 141 s on 32 vCPUs (Intel Xeon).", "PBEsol relaxations and searches for lower states under strain of the perfect supercell, in the DFT code, 3 runs (108 atoms): 174 to 736 s each on 32 vCPUs (AMD EPYC).", "PBEsol relaxations and searches for lower states under strain, in the DFT code, 3 runs (108 atoms): 519 to 1,808 s each on 32 vCPUs (Intel Xeon).", "r²SCAN relaxation and search for lower states of the perfect supercell, in the DFT code (108 atoms): 199 s on 32 vCPUs (AMD EPYC).", "r²SCAN relaxation and search for lower states, in the DFT code (108 atoms): 160 s on 32 vCPUs (AMD EPYC).", "RPBE relaxation and search for lower states of the perfect supercell, in the DFT code (108 atoms): 80 s on 32 vCPUs (AMD EPYC).", "RPBE relaxation and search for lower states, in the DFT code (108 atoms): 372 s on 32 vCPUs (Intel Xeon)."]}